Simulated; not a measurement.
{"formula": "Sm3IrO7", "space_group": "Pm", "property": "surface energy and band edges", "of": {"face": "(0 1 0)", "terminations": ["Sm2O3, with 2 O at 1.54 Å beneath it as cut", "2 O, with SmIr at 0.32 Å, 2 O at 0.60 Å, Sm2O3 at 2.16 Å and 2 O at 3.73 Å beneath it as cut"]}, "method": {"name": "r²SCAN on a slab", "program": "our DFT code", "known_error": "We haven't tested such a face's values against measurement."}, "notes": ["The slab was started in the crystal's magnetic order, and no other was tried at the face.", "The moments are sizes, for each element's outermost atoms, however deep those lie. Each is within a sphere whose radius is about 0.4 of its atom's shortest bond, so a change in that bond at the face changes the value by that alone.", "The cut breaks 14.9 Sm–O (2.35 to 2.41 Å) and 2.5 Ir–O (1.98 Å) bonds per nm², besides 2.5 Sm–O (3.29 Å) contacts, for the two new faces together.", "The slab's two sides differ, so its energy and stress are their means, and any pair of numbers is in the order of the terminations.", "The slab's atoms weren't shaken in DFT, so any distortion that orders the orbitals at the face may have been missed. In our tests with a U on six faces whose ions have a choice of orbitals, shaking lowered two surface energies, by 12 and 23%.", "The slab is bare and stoichiometric. A learned potential (PET-OMat) chose its cut and starting positions, from which r²SCAN relaxed it, with its middle held. A reconstruction may have been missed.", "The values leave out spin–orbit coupling.", "The remaining notes are on the crystal's structure and ground state.", "The crystal's structure is within 0.1 Å of space group Amm2.", "Sm is calculated as trivalent, with its 4f electrons held in the core, so their moment and levels are left out. Its PAW file is pslibrary's, regenerated with an added f projector that was set by agreement with VASP.", "Sm's empty 4f level may really lie below the conduction band, and narrow the gap.", "The ground state's values with spin–orbit coupling are our DFT code's without it, plus the changes that VASP finds in r²SCAN, since our DFT code can't add it with our PAW files that hold 4f electrons in the core.", "The magnetic orders were compared without spin–orbit coupling, which is strong on Ir, and can change which is lowest.", "r²SCAN can choose the wrong magnetic order, or give one to a crystal that really has none."], "caution": "The crystal's structure or ground state is in some doubt; see the notes after the results.", "structure": {"cell": {"a": 6.514, "b": 7.409, "c": 6.598, "beta": 110.17}, "sites": [["Sm", "1a", 0, 0, 0], ["Sm", "1a", 0.4374, 0, 0.5607], ["Sm", "1b", 0.0452, 0.5, 0.1458], ["Sm", "1b", 0.5935, 0.5, 0.6074], ["Sm", "2c", 0.5547, 0.2471, 0.1165], ["Ir", "2c", 0.0136, 0.2517, 0.5728], ["O", "1a", 0.1055, 0, 0.6699], ["O", "1a", 0.3648, 0, 0.1954], ["O", "1a", 0.6261, 0, 0.9198], ["O", "1b", 0.4145, 0.5, 0.239], ["O", "1b", 0.6681, 0.5, 0.9675], ["O", "1b", 0.9176, 0.5, 0.4743], ["O", "2c", 0.0591, 0.291, 0.8787], ["O", "2c", 0.3123, 0.2933, 0.6073], ["O", "2c", 0.7005, 0.2108, 0.5148], ["O", "2c", 0.9462, 0.2124, 0.2545]], "relaxed_in": "r²SCAN", "starting_structure": "a calculated one from the Materials Project", "slab": {"atoms": 132, "thickness_A": 22.2, "surface_cell": {"a": 6.51, "b": 12.54, "gamma": 99.0}}}, "values": {"mean_surface_energy_J_per_m2": 1.37, "ionisation_energy_eV": null, "electron_affinity_eV": null, "mean_tensile_surface_stress_averaged_over_directions_N_per_m": 1.2, "outer_atoms_move_out_from_slab_middle_A": [{"Sm": -0.18, "O": {"least": -0.11, "greatest": 0.02}}, {"O": -0.02}], "moment_within_spheres_of_topmost_atoms_μB": [{"Ir": 0.8}, {"Ir": 1.31}], "their_moment_within_spheres_in_the_crystal_μB": [{"Ir": 0.8}, {"Ir": 0.8}]}, "ground_state": {"method": "r²SCAN", "program": "our DFT code", "energy_above_hull_meV_per_atom": 2, "magnetic_order_without_4f_moments": "antiferromagnetic"}, "notes_on_the_results": {"notes": ["Once relaxed, the slab seems to have an electric field inside, which tilts its levels from one face to the other. So its levels are unreliable, and aren't given as values.", "Another cut of this face gives 1.34 J/m², as the mean of its two sides.", "The remaining notes are on the crystal's structure and ground state.", "The crystal's relaxation began in space group Cmcm with 22 atoms in the primitive cell, and didn't keep that symmetry.", "The pattern of the opposed spins is in doubt, since the order that was lowest in rougher runs seems to lack a change of structure by which the ground state gained.", "The ground state's band edges weren't searched for again with spin–orbit coupling, so its gap with that may be too wide.", "Without a U, the gap in r²SCAN of a compound with moments on an open d shell can be several times too narrow.", "By the formula's charges, its Ir has four 5d electrons, and in an octahedron spin–orbit coupling usually leaves such an ion with no moment (J = 0). So the real crystal may well have no moments on Ir, and no order of them. In our tests K₂OsBr₆ and Ba₂YIrO₆ kept their moments even with the coupling, though both are really non-magnetic (Warzanowski et al., doi:10.1103/PhysRevB.108.125120, 2023; and Hammerath et al., arXiv:1707.06027, 2017)."]}, "run_times": {"this_property": ["The learned potential PET-OMat, first guess at the structure, which DFT may not use (44 atoms): 19 s on 4 vCPUs (AMD EPYC).", "The learned potential PET-OMat, screening and relaxations of candidate slabs, 5 runs: from 3.1 min (at most 96 atoms, 1 face) to 8.9 min (at most 200 atoms, 8 faces) on 16 vCPUs, summing to 24 min.", "Our DFT code, r²SCAN single point, 25 runs (spin-polarised): from 56 s (44 atoms, 60 k-points) to 16 min (132 atoms, 36 k-points, cell with vacuum) on 16 vCPUs, summing to 3.3 h.", "Our DFT code, r²SCAN single point, 4 runs (132 atoms, spin-polarised, cell with vacuum): from 13 min (36 k-points) to 44 min (45 k-points) on 32 vCPUs (Intel Xeon), summing to 1.7 h.", "Our DFT code, r²SCAN relaxation in a fixed cell, 7 runs (spin-polarised, cell with vacuum): from 3.5 min (88 atoms, 8 k-points, 8 steps) to 16 min (132 atoms, 18 k-points, 7 steps) on 16 vCPUs (AMD EPYC), summing to 61 min.", "Our DFT code, r²SCAN relaxation in a fixed cell, 2 runs (264 atoms, 4 k-points, spin-polarised, cell with vacuum): 9.5 min (7 steps) and 43 min (10 steps) on 32 vCPUs.", "Our DFT code, r²SCAN single point with band energies, 4 runs (spin-polarised): from 15 s (22 atoms, 36 k-points, bands at 1 k-point) to 26 min (264 atoms, 6 k-points, bands at 14 k-points, cell with vacuum) on 16 vCPUs (AMD EPYC), summing to 38 min.", "Our DFT code, r²SCAN single point with band energies, 2 runs (spin-polarised, cell with vacuum): 37 min (132 atoms, 45 k-points, bands at 17 k-points) and 39 min (264 atoms, 6 k-points, bands at 14 k-points) on 32 vCPUs (Intel Xeon).", "Our DFT code, HSE06 single point with band energies (22 atoms, 36 k-points, bands at 7 k-points, spin-polarised): 19 min on 16 vCPUs (Intel Xeon).", "Our DFT code, HSE06 single point, unfinished, 2 runs (88 atoms, spin-polarised, cell with vacuum): 5.0 h (6 k-points) and 8.3 h (8 k-points) on 32 vCPUs (Intel Xeon).", "Together these used 641 vCPU-hours.", "These runs were for 8 cuts of its faces together."]}}